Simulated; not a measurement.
{"formula": "Cs3RbV2Br9", "space_group": "C2/m", "property": "band gap", "method": {"name": "HSE06, without phonons or spin–orbit coupling", "program": "dft", "known_error": "In our tests on 44 magnetic insulators of 3d metals, HSE06 missed the measured gap, mostly an edge of absorption, by 0.7 eV on average, and was usually too wide."}, "notes": ["Whether the gap is direct is judged in the zone of the magnetic cell, which is twice as large as the crystal's primitive cell and folds its bands.", "HSE06 can hold up moments and open a false gap in a compound that is really a metal, as many with one d electron or a mixed valence are.", "The remaining notes are on the crystal's structure and ground state.", "r²SCAN+U+rVV10 can choose the wrong magnetic order, or give one to a crystal that really has none.", "With a U, an order of the d orbitals can distort a crystal far more than it really does."], "caution": "Some of these results are doubtful; see the notes after them.", "structure": {"cell": {"a": 13.169, "b": 7.695, "c": 10.323, "beta": 90.4}, "sites": [["Cs", "2a", 0, 0, 0], ["Cs", "4i", 0.3321, 0, 0.2994], ["Rb", "2c", 0, 0, 0.5], ["V", "4i", 0.3354, 0, 0.8504], ["Br", "2b", 0, 0.5, 0], ["Br", "4e", 0.25, 0.25, 0], ["Br", "4i", 0.1765, 0, 0.7138], ["Br", "8j", 0.0871, 0.2641, 0.2886]], "relaxed_in": "r²SCAN+U+rVV10 (U = 1 eV on V)", "starting_structure": "a calculated one from the Alexandria database"}, "values": {"band_gap_eV": 0.74, "gap_type": "direct", "least_direct_gap_eV": 0.74, "sizes_of_the_largest_moments_within_atomic_spheres_μB": {"V": 2.49}}, "ground_state": {"method": "r²SCAN+U+rVV10", "program": "dft", "energy_above_hull_meV_per_atom": 73, "band_gap_eV": 0.14, "magnetic_order": "antiferromagnetic"}, "notes_on_the_results": {"notes": ["HSE06's state is the lower of two that were found with the d or f orbitals filled differently, by 4 meV per atom.", "The remaining notes are on the crystal's structure and ground state.", "The crystal's relaxation began in space group P-3m1 with 15 atoms in the primitive cell, and didn't keep that symmetry."]}, "run_times": {"this_property": ["HSE06 single point with band energies, 3 runs (30 atoms, 9 k-points, spin-polarised): from 1.8 min (bands at 5 k-points) to 3.8 min (bands at 7 k-points) on 32 vCPUs (Intel Xeon), summing to 8.3 min.", "PBEsol+U single point, 2 runs (30 atoms, 4 k-points, spin-polarised): 28 to 39 s each on 4 vCPUs (Intel Xeon).", "PBEsol+U search for the lowest filling of the orbitals (30 atoms, 4 k-points, spin-polarised, light settings): 22 min on 4 vCPUs (Intel Xeon).", "Together these used 6.0 vCPU-hours."]}}